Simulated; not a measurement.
{"formula": "Rb6ZrF12", "space_group": "R-3", "property": "magnetic ground state among collinear orders", "method": {"name": "r²SCAN", "program": "dft", "known_error": "On oxides and halides that come out as metals without a U in our tests, it told rightly whether a magnet has a net moment or is an antiferromagnet in 25 of 44, and gave moments to 32 of 38 that have no magnetic order. Its competing phases and elements may have used any of our builds. Put on one zero, their energies agreed within 0.13 meV per atom in nine of ten, but about one magnetic run in fifty ended in another state."}, "notes": ["The moments are spins alone, and a site's is that within a sphere whose radius is about 0.4 of its atom's shortest bond.", "A label such as F2 counts that element's sites, in the structure's order.", "r²SCAN can give a metal moments that are too large, or that the real one lacks, and can choose the wrong order."], "caution": "Some of these results are doubtful; see the notes after them.", "values": {"magnetic_order": "ferromagnetic", "kind_of_order_is_decided_in_this_method": false, "net_moment_μB_per_formula_unit": 2.0, "magnetisation_T": 0.055, "site_moments_μB": {"F2": 0.33}, "spin_polarisation_at_fermi_level_percent": -100, "whole_band_gap_of_the_insulating_spin_eV": 7.0, "list_of_orders": [{"order": "parallel spins", "energy_meV_per_magnetic_atom": 0}, {"order": "spins opposed in 1/3 of the F2–F2 pairs at 3.52 Å", "energy_meV_per_magnetic_atom": 1.4}, {"order": "spins opposed in all of the F2–F2 pairs at 3.52 Å", "energy_meV_per_magnetic_atom": 1.4}, {"order": "spins opposed in 2/3 of the F2–F2 pairs at 3.52 Å", "energy_meV_per_magnetic_atom": 1.8}]}, "structure": {"cell": {"a": 11.626, "c": 10.828}, "sites": [["Rb", "18f", 0.0681, 0.4773, 0.3173], ["Zr", "3a", 0, 0, 0], ["F", "18f", 0.0427, 0.1616, 0.8971], ["F", "18f", 0.0742, 0.2551, 0.3925]], "relaxed_in": "r²SCAN", "starting_structure": "a calculated one from the Alexandria database"}, "ground_state": {"method": "r²SCAN", "program": "dft", "energy_above_hull_meV_per_atom": 70}, "notes_on_the_results": {"notes": ["By their coarse meshes of k-points, the list's energies can be several meV off.", "The polarisation is averaged over about 0.1 eV, and is negative since it favours the minority spin.", "The magnetic order is undecided, since the lowest states are too close to rank with confidence. One of them has opposed spins and no net moment, and the values are for another.", "This is the lowest state found from 13 collinear starts. The list's distances and energies, per magnetic atom, are from rougher runs with fewer k-points, on the structure relaxed from parallel spins. With the full k-points, and relaxed only where that promised a gain, the best other state lies 1.4 meV per magnetic atom higher. The list leaves out the state without moments, which lies at +136. The atoms that count as magnetic here are half of the F.", "The ground state's Fermi level lies less than 0.1 eV above a gap of about 1.1 eV, with 1 electron between them for every 19 atoms, and less than 0.1 eV below a gap of about 5.5 eV, with 2 holes between them for every 19 atoms. It is a half-metal, with its gap in the majority spin. The crystal's carriers and moments are those of holes in its anions' p bands. A functional without exact exchange spreads such holes too far, and so can a hybrid on the same symmetric structure. A real crystal would probably trap them, on single anions or in bonds between two, and not be a magnetic metal."]}}